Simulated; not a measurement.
{"formula": "MgCoP4O12", "space_group": "C2/c", "property": "lattice thermal conductivity", "of": {"temperature_K": 300}, "method": {"name": "the phonons' Boltzmann equation with three-phonon, four-phonon and isotope scattering but none by spins, and wave-like tunnelling between branches, on forces from r²SCAN+U", "program": "The DFT code, and phono3py 4.13, with our own scripts for the force constants, the four-phonon rates and the isotopes' scattering", "known_error": "In our test of r²SCAN near 300 K on 44 crystals that are bonded in three dimensions, it lay typically 13% above single crystals' measured values and 50% above polycrystals', and one in ten was off by a factor of 2. None of those was a metal or a magnet, or held hydrogen. Our first tests had four-phonon rates from the quartic constants alone. With this record's method, on r²SCAN's or r²SCAN+rVV10's forces from the DFT code, 68 crystals' conductivities near 300 K lay a median of 12% above their measured values, and missed them by a factor of 1.3 on average. Most of those have no molecular ion."}, "notes": ["The crystal is taken as perfectly ordered, and any mixing of its elements on one kind of site, as in a solid solution, would usually lower the conductivity, and greatly if their masses differ widely.", "The conductivity is a mean over directions, for the perfect lattice as it is at 0 K, whether or not that survives to this temperature.", "The force constants were fitted to the forces in 70 randomly displaced supercells, with Born charges found by perturbation theory with PBEsol+U, on the crystal as relaxed in that, with a U of 3.32 eV on Co.", "The forces are those of the antiferromagnetic state that was calculated, at 0 K. Heat that the spins carry is left out, and so is their scattering of phonons. That scattering would lower the lattice's part, above all where the spins are disordered. In our test at 300 K, MnF₂, MnO and MnTe, and NiO and Fe₂O₃ with a U, came out at 0.7 to 1.4 times their measured conductivities, but Cr₂O₃ at 3.4 times.", "The strongest bonds set the cubic forces' share, which says little of a loosely held atom.", "The carriers' medians are weighted by the heat that each mode carries, and that of the free path needn't be the product of the other two. These medians follow whichever modes still carry the heat, so more scattering can raise them.", "Branches are counted from the lowest at each wavevector.", "The phonons' mesh has 150 wavevectors, and a listed mode's share of the heat is that of all its equivalent wavevectors together. The modes nearest Γ also stand for the longer waves that the mesh misses, so their shares, and those of the lowest frequencies, depend on the mesh. The four-phonon rates are sampled at random, so the lifetime and share of a mode that is scattered mostly that way can be far off.", "Tunnelling between branches is in the conductivity, and is left out of the shares of the heat and of the medians.", "An element's sites are numbered in the order in which the structure lists them.", "The heat capacity and the diffusivity too are the vibrations' alone.", "Wavevectors q are in the reciprocal axes of the conventional cell.", "The remaining notes are on the crystal's structure and ground state.", "In our tests on oxides, the gap in r²SCAN with a U missed measured ones by 0.5 eV on average, and was about as often too wide as too narrow.", "r²SCAN+U can choose the wrong magnetic order, or give one to a crystal that really has none."], "structure": {"cell": {"a": 11.768, "b": 8.267, "c": 10.023, "beta": 119.01}, "sites": [["Mg", "4e", 0, 0.552, 0.25], ["Co", "4c", 0.25, 0.25, 0], ["P", "8f", 0.0093, 0.2389, 0.4778], ["P", "8f", 0.1972, 0.0097, 0.6958], ["O", "8f", 0.0292, 0.3803, 0.4033], ["O", "8f", 0.0465, 0.2608, 0.9158], ["O", "8f", 0.0766, 0.108, 0.1495], ["O", "8f", 0.1447, 0.146, 0.5664], ["O", "8f", 0.1995, 0.421, 0.8225], ["O", "8f", 0.2326, 0.0777, 0.8466]], "relaxed_in": "r²SCAN+U (U = 2.3 eV on Co)", "starting_structure": "a calculated one from the Materials Project"}, "values": {"conductivity_W_per_m_K": 2.7, "conductivity_by_axis_W_per_m_K": {"a": 2.5, "b": 3.1, "c": 2.5}, "isotopically_pure_conductivity_W_per_m_K": 2.7, "conductivity_in_100_nm_grains_W_per_m_K": 2.2, "conductivity_by_axis_within_one_100_nm_grain_W_per_m_K": {"a": 2.1, "b": 2.4, "c": 2.0}, "frequency_below_which_heat_is_carried_in_100_nm_grains_cm-1": {"50%": 72, "90%": 258}, "percent_of_heat_by_the_lowest_three_branches_in_100_nm_grains": 59, "lattice_thermal_diffusivity_mm2_per_s": 1.2, "isochoric_heat_capacity_MJ_per_m3_K": 2.2, "heat_carriers": {"median_free_path_nm": 21, "median_speed_km_per_s": 3.2, "median_lifetime_ps": 5.7, "percent_of_heat_capacity_that_carries_half_the_heat": 0.62}, "frequency_below_which_heat_is_carried_cm-1": {"50%": 62, "90%": 212}, "percent_of_heat_by_frequency_cm-1": {"0 to 50": 32, "50 to 100": 39, "100 to 150": 12, "150 to 200": 7, "200 to 250": 3, "250 to 300": 2, "300 to 350": 2, "over 350": 5}, "percent_of_heat_by_branch": {"1": 22, "2": 28, "3": 18, "4": 1, "5": 1, "6": 1, "7 to 108": 29}, "modes_that_carry_the_most_heat": [{"branch": 3, "at": "q = (0, 1/5, 0)", "equivalent_wavevectors": 2, "frequency_cm-1": 54, "speed_km_per_s": 6.4, "lifetime_ps": 15, "percent_of_heat": 6.0}, {"branch": 2, "at": "q = (0, 1/5, 1/5)", "equivalent_wavevectors": 4, "frequency_cm-1": 41, "speed_km_per_s": 3.6, "lifetime_ps": 19, "percent_of_heat": 4.3}, {"branch": 1, "at": "q = (1/3, 1/5, −1/5)", "equivalent_wavevectors": 4, "frequency_cm-1": 43, "speed_km_per_s": 3.2, "lifetime_ps": 16, "percent_of_heat": 3.1}, {"branch": 2, "at": "q = (1/3, 0, −1/5)", "equivalent_wavevectors": 2, "frequency_cm-1": 38, "speed_km_per_s": 3.6, "lifetime_ps": 19, "percent_of_heat": 2.9}, {"branch": 1, "at": "q = (0, 1/5, 0)", "equivalent_wavevectors": 2, "frequency_cm-1": 30, "speed_km_per_s": 3.7, "lifetime_ps": 22, "percent_of_heat": 2.9}, {"branch": 3, "at": "q = (1/3, 0, −1/5)", "equivalent_wavevectors": 2, "frequency_cm-1": 53, "speed_km_per_s": 5.1, "lifetime_ps": 9.4, "percent_of_heat": 2.9}, {"branch": 2, "at": "q = (1/3, 1/5, 0)", "equivalent_wavevectors": 4, "frequency_cm-1": 51, "speed_km_per_s": 3.5, "lifetime_ps": 13, "percent_of_heat": 2.8}, {"branch": 3, "at": "q = (0, 0, 1/5)", "equivalent_wavevectors": 2, "frequency_cm-1": 45, "speed_km_per_s": 5.4, "lifetime_ps": 9.7, "percent_of_heat": 2.5}], "heat_capacity_weighted_anharmonic_linewidth_percent_of_frequency": 1.8, "cubic_forces_at_classical_thermal_displacements_percent_of_harmonic": 13, "four_phonon_percent_of_heat_carrying_phonons_scattering": 20, "tunnelling_percent_of_conductivity": 16}, "ground_state": {"method": "r²SCAN+U", "program": "dft", "energy_above_hull_meV_per_atom": 0, "magnetic_order": "antiferromagnetic"}, "notes_on_the_results": {"notes": ["The isotopes' scattering is by Tamura's formula, with each atom's density of modes from our own sum over 9,259 wavevectors, in place of phono3py's widths.", "The four-phonon rates are our own sum of the golden rule. Beside the quartic constants, their amplitude has the cubic ones in second order, which cancel much of the quartic term where stiff bonds swing.", "Resonances, which the three-phonon rates already count, are subtracted from the four-phonon ones, and a rate that then falls below zero is set to zero.", "The mean conductivity may not be converged, since in the relaxation-time approximation it changes by 14% between a coarser mesh of phonons and this one.", "The conductivity along a may not be converged, since the mesh of phonons has no more wavevectors along a than the coarser one that checks it.", "The value along b is rough, since in the relaxation-time approximation it changes by 27% between a coarser mesh of phonons and this one.", "The conductivity would be 25% higher without four-phonon scattering, and unchanged in the relaxation-time approximation.", "Our own correction for the longest sound waves, which phono3py's mesh samples poorly, gives 16% of the conductivity.", "The grains' walls are taken to scatter every phonon. The conductivity in grains includes 0.44 W/(m K) of tunnelling, which was calculated again with the walls' scattering added to the modes' widths. The values by axis within one grain include tunnelling.", "Tunnelling isn't calculated again for the mean values without four-phonon scattering and with one isotope of each element, but is held at 0.43 W/(m K).", "By the fitted force constants, the lowest optical mode at Γ is 82 cm⁻¹, with 90% of its kinetic energy on O (31% on O4 and 30% on O3); and the lowest mode of the waves that double the cell, at the zone-boundary point q = (1, 0, 0), is 61 cm⁻¹, with 81% of its kinetic energy on O (31% on O3 and 22% on O4) and 13% on Co. A mode can be low because its atoms are heavy, so these shares needn't show which atom is held most loosely.", "A separate calculation of its harmonic spectrum, by frozen waves, found no imaginary mode at its own wavevectors."]}, "run_times": {"this_property": ["Drawing of randomly displaced supercells: 5 s on 4 vCPUs (Intel Xeon).", "r²SCAN+U single point, 74 runs (spin-polarised): from 14 s (108 atoms, 2 k-points) to 2.5 min (180 atoms, 4 k-points) on 16 vCPUs (AMD EPYC), summing to 77 min.", "PBEsol+U single point, 3 runs (36 atoms, spin-polarised): from 12 s (30 k-points) to 39 s (100 k-points) on 16 vCPUs (AMD EPYC), summing to 67 s.", "PBEsol+U search for the lowest filling of the orbitals (36 atoms, 9 k-points, spin-polarised, light settings): 87 s on 4 vCPUs (AMD EPYC).", "PBEsol+U relaxation (36 atoms, 30 k-points, spin-polarised, 6 steps): 32 s on 16 vCPUs (AMD EPYC).", "PBEsol+U single point with band energies, 2 runs (36 atoms, 100 k-points, spin-polarised): 48 s (bands at 71 k-points) and 54 s (bands at 48 k-points) on 16 vCPUs (AMD EPYC).", "PBEsol+U DFPT permittivity and Born charges with their ground state (36 atoms, 30 k-points, further k-points of its own for the field's response, spin-polarised): 4.9 min on 16 vCPUs (AMD EPYC).", "phono3py and our own script, phonon Boltzmann transport with three-phonon scattering and randomly sampled four-phonon processes, after a fit of force constants to given forces (36 atoms, 150 three-phonon q-points): 17 min on 16 vCPUs (AMD EPYC).", "Together these used 27 vCPU-hours."]}}